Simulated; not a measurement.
{"property": "core-level binding energies and their shifts (XPS)", "surface": "bare C54-TiSi₂(001)", "species": "iPrOH (isopropanol), adsorbed whole. Its O is bonded to 1 Ti of the surface.", "structure_from": "r²SCAN+rVV10 in our DFT code relaxed it, after a search with a learned potential. It's the lowest structure found in which the adsorbate stays whole, and its reactions, which may lead lower, weren't searched for. In that functional it lies at -1.31 eV from the clean slab and the free adsorbate.", "series": ["Core levels after adsorption of water and the alcohols, ROH, on bare C54-TiSi₂(001), changing the group R", "Core levels after adsorption of iPrOH on bare silicides and aluminides, changing the compound"], "slab": "The slab was cut from the bulk crystal, with 4 atomic layers. The lowest 2 are held at the bulk's places. Here its cell has 32 Ti, 64 Si, 3 C, O and 8 H in all, on 1.57 nm², which makes 0.64 of the added species per nm². This four-layer slab takes a slight (2×1) distortion, which is calculated and not a measured one. The clean face is metastable, as a rearranged form of a slab of 96 atoms lies about 1.1 eV lower in r²SCAN+rVV10.", "definition": "A binding energy is the energy that takes one electron out of that atom's core shell, with the other electrons relaxed and the nuclei held, as in the main line of an X-ray photoelectron spectrum (XPS). It counts from the Fermi level. For a shift from a gas, the clean face's work function is added. A shift is this line less the other, so that a positive one is a higher binding energy. Its initial-state part is the change in the depth of the shell's Kohn–Sham level without a hole, and its final-state part is the rest, which is negative where the hole is better screened. Satellites, multiplets and vibrations are left out.", "method": "Plane-wave PAW DFT in VASP 6.6.1, in r²SCAN, RPBE and PBEsol, all on that one structure, with a cutoff of 450 eV, real-space projectors, Gaussian smearing of 0.15 eV, a Γ-centred 3×3 mesh, and the Coulomb kernel cut off across the vacuum. The PAW files are Ti_sv, Si_GW, C, O and H. Each energy is the difference of two self-consistent total energies, with and without the hole (ΔSCF). The hole is spherical and has no spin, and the rest of the core is frozen. The runs have no spin. The electron goes to the Fermi level. Our own classical correction, for a charge and its mirror image with the calculated dipole, takes out the repulsion of the hole's periodic images. Charges are Bader's, from critic2, and count the hole's own. They're only a rough guide to a shift, since a hole makes its atom's basin swell, and the border between two atoms of one element moves easily. So a species' gain of Bader electrons overstates what the hole draws from the slab, most of all where its atom is bonded to the surface. A bond here is a distance within about 0.4 Å of the sum of two covalent radii.", "scale": "The calculation gives only differences, so each functional is made to match one measured line of each element, which no shift depends on: O 1s at 539.9 eV in H2O gas (as given by Ozaki et al., 2016); C 1s at 290.84 eV in CH4 gas (as given by Wang and Chong, 2025); Ti 2p3/2 at 453.8 eV from the Fermi level in titanium (as given by the X-Ray Data Booklet); Si 2p3/2 at 107.1 eV in SiH4 gas (our estimate from the 107.3 eV that Ozaki et al., 2016 give for Si 2p, which we take for the doublet's centre).", "known_errors": "Our lab check was on faces of metals, clean and with atoms or small molecules. r²SCAN missed 19 measured shifts of the substrate's own top atoms by 0.07 eV on average, or 20% of their mean size (RPBE by 0.06 eV and PBEsol by 0.06 eV), and by 0.1 at most, and had the right sign in 15 of the 15 of 0.2 eV or more. It missed 34 binding energies by 0.20 eV on average, or 0.05% (RPBE by 0.26 eV and PBEsol by 0.27 eV), and by 0.7 at most. In a change of those from one species or surface to another it missed by 0.29 eV, or 23% of the changes' mean size. That met our own marks. It had no case like this one, with such a species on this sort of substrate, so these values' errors may be larger. The scale of Ti is set in a metallic crystal, and carries over to other materials less well. On such scales r²SCAN's binding energies of gases were off from measurements by -0.1 to +0.1 eV for Sn, -1.2 to -0.3 eV for Ti, -1.1 to -0.3 eV for Cr, +0.3 to +0.4 eV for Fe and +0.2 to +0.9 eV for Co (at most 0.3%), and no other element was tested. A distance between such a line and another element's has that error too, and shifts between like compounds should be surer. On the molecules by which we chose the PAW files, r²SCAN's shifts differed on average from those of all-electron PySCF, whose whole core relaxes, by 0.03 eV for O (2%; 8 molecules; 0.05 eV in the final-state part alone), 0.05 eV for C (1%; 10 molecules; 0.03 eV in the final-state part alone), 0.09 eV for Ti (3%; 3 molecules; 0.10 eV in the final-state part alone) and 0.18 eV for Si (7%; 6 molecules; 0.11 eV in the final-state part alone). In tests on Al, Cu or Ru, a line moved by 0.02 eV on average and 0.07 at most with the holes twice as far apart, at the same coverage (6 holes, in PBEsol); by 0.01 eV on average and 0.02 at most with a finer k-mesh (6 holes, in PBEsol); by 0.04 eV on average and 0.14 at most with a cutoff of 600 eV and exact projectors (6 holes, in r²SCAN). At the top of a tall species the holes' distance moved one by 0.11 eV. No thicker slab of a metal was tested. No shift of a surface species from a free molecule was checked against measurements, and such a one also has the error of the face's vacuum level. The lines are for this coverage, and include the field of the species in the other cells. In three PBEsol tests outside metals, a quarter of the coverage moved a line by 0.14 to 0.37 eV, or 14 to 27% of the species' change to the vacuum level. A line also depends on its structure: bonds 0.02 Å shorter moved one molecule's Hf 4f by 0.22 eV.", "substrate": {"about": "Its own lines are of a hole in a supercell of 108 atoms of the bulk crystal, at the slab's calculated lattice. The scales' crystals have lattices of their own, so even a pure metal's line can differ a little from the one that sets its scale.", "binding_energy_eV": {"Ti 2p3/2": {"r²SCAN": 453.35, "RPBE": 453.39, "PBEsol": 453.36}, "Si 2p3/2": {"r²SCAN": 98.97, "RPBE": 99.08, "PBEsol": 99.16}}, "clean_face's_work_function_eV": {"r²SCAN": 3.76, "RPBE": 3.66, "PBEsol": 3.84}, "work_function_with_the_species_in_r²SCAN_eV": 3.12}, "lines": [{"line": "O 1s", "atom": "O1", "which_is": "O in iPrOH, bonded to H and C, and to Ti of the surface", "atoms_like_it_with_itself": 1, "bond_lengths_ang": {"H": [0.97], "C": [1.46], "surface Ti": [2.12]}, "height_over_the_clean_face's_outermost_heavy_atom_ang": 2.2, "binding_energy_eV": {"r²SCAN": 534.11, "RPBE": 534.0, "PBEsol": 534.04}, "shifts": [{"from": "free iPrOH's O bonded to H and C", "eV": {"r²SCAN": -0.62, "RPBE": -0.8, "PBEsol": -0.68}, "initial-state_part_in_r²SCAN_eV": 2.18, "final-state_part_in_r²SCAN_eV": -2.8}], "in_r²SCAN": {"bader_charge_without_and_with_the_hole_e": [-1.3, -0.89], "species'_gain_of_bader_electrons_with_the_hole": 0.46, "correction_for_the_hole's_images_already_included_eV": -0.02}}, {"line": "C 1s", "atom": "C2", "which_is": "C in iPrOH, bonded to H, O and 2 C", "atoms_like_it_with_itself": 1, "bond_lengths_ang": {"H": [1.09], "O": [1.46], "C": [1.51, 1.51]}, "height_over_the_clean_face's_outermost_heavy_atom_ang": 3.2, "binding_energy_eV": {"r²SCAN": 287.58, "RPBE": 287.46, "PBEsol": 287.44}, "shifts": [{"from": "free iPrOH's C bonded to H, O and 2 C", "eV": {"r²SCAN": -0.91, "RPBE": -1.05, "PBEsol": -1.02}, "initial-state_part_in_r²SCAN_eV": 1.3, "final-state_part_in_r²SCAN_eV": -2.21}], "in_r²SCAN": {"bader_charge_without_and_with_the_hole_e": [0.45, -0.61], "species'_gain_of_bader_electrons_with_the_hole": 0.44, "correction_for_the_hole's_images_already_included_eV": -0.06}}, {"line": "C 1s", "atom": "C3", "which_is": "C in iPrOH, bonded to 3 H and C", "atoms_like_it_with_itself": 2, "bond_lengths_ang": {"H": [1.09, 1.09, 1.09], "C": [1.51]}, "height_over_the_clean_face's_outermost_heavy_atom_ang": 3.9, "doubt": "With a hole in every cell the work function is under 2 eV, so the species probably draws too many electrons. In one such test, putting the holes twice as far apart cut those by 30%, and the line by 0.11 eV.", "binding_energy_eV": {"r²SCAN": 286.21, "RPBE": 286.12, "PBEsol": 286.06}, "shifts": [{"from": "free iPrOH's C bonded to 3 H and C (the mean of 2 such atoms, at 290.64 eV in r²SCAN, which lie from 290.56 to 290.73)", "eV": {"r²SCAN": -0.67, "RPBE": -0.83, "PBEsol": -0.77}, "initial-state_part_in_r²SCAN_eV": 1.04, "final-state_part_in_r²SCAN_eV": -1.71}], "in_r²SCAN": {"bader_charge_without_and_with_the_hole_e": [0.07, -1.16], "species'_gain_of_bader_electrons_with_the_hole": 0.42, "correction_for_the_hole's_images_already_included_eV": -0.07}}, {"line": "Ti 2p3/2", "atom": "Ti4", "which_is": "surface Ti bonded to 8 Si, and to O of the species", "atoms_like_it_with_itself": 1, "bond_lengths_ang": {"Si": "2.58 to 2.89", "species O": [2.12]}, "height_over_the_clean_face's_outermost_heavy_atom_ang": 0.0, "binding_energy_eV": {"r²SCAN": 454.08, "RPBE": 454.06, "PBEsol": 454.03}, "shifts": [{"from": "the substrate's own line", "eV": {"r²SCAN": 0.72, "RPBE": 0.67, "PBEsol": 0.67}, "initial-state_part_in_r²SCAN_eV": 1.07, "final-state_part_in_r²SCAN_eV": -0.35}], "in_r²SCAN": {"bader_charge_without_and_with_the_hole_e": [1.34, 0.94], "correction_for_the_hole's_images_already_included_eV": 0.0}}], "agreement_of_the_functionals": {"shifts_whose_sign_they_agree_on": 4, "shifts_whose_sign_they_disagree_on": 0, "their_mean_span": "0.13 eV, or 18% of the shifts' mean size"}, "clean_face's_top_atoms'_binding_energies_in_r²SCAN_eV": ["Ti bonded to 8 Si, 0.1 Å deep: 453.74", "Ti bonded to 10 Si, 2.2 Å deep: 453.35", "Ti bonded to 10 Si, 2.1 Å deep: 453.68"], "structure": {"about": "In Å, with z along the outward normal. The atoms with lines are numbered, and the rest of the species and the slab's nearest atoms follow.", "cell_ang": [[12.547, 0.0, 0.0], [-1.763, 12.492, 0.0], [0.0, 0.0, 22.0]], "atoms": ["O1 0.00 0.00 0.00", "C2 -0.87 -0.55 1.03", "C3 -0.12 -1.64 1.78", "Ti4 0.02 -0.05 -2.12", "C -1.38 0.57 1.90", "H -0.56 1.05 2.45", "H -1.88 1.33 1.29", "H -2.09 0.19 2.63", "H -1.69 -0.99 0.45", "H 0.24 -2.40 1.09", "H 0.73 -1.22 2.32", "H -0.78 -2.11 2.51", "H 0.79 0.40 0.38", "Si -0.40 1.26 -4.30", "Si 0.88 -2.52 -2.25", "Si 0.53 -1.34 -4.35", "Si 1.93 1.90 -2.16", "Si -2.70 0.64 -2.25", "Si 2.81 -0.49 -2.17", "Si -0.85 2.67 -2.15", "Si -1.66 -2.41 -2.24", "Ti -2.16 -0.87 -4.28", "Ti 2.33 0.69 -4.37"]}, "run_times": ["the ground state of a slab in VASP, in PBEsol and then RPBE and then r²SCAN (108 atoms): 2,915 s on 16 vCPUs (AMD EPYC).", "a core hole of a slab in VASP, in PBEsol and then RPBE and then r²SCAN, 4 runs (108 atoms): 2,820 to 3,347 s each on 16 vCPUs (AMD EPYC, Intel Xeon)."]}